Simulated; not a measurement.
{"formula": "KLi2I3", "space_group": "P-4m2", "property": "relaxed structure and formation energy", "method": {"name": "r²SCAN+rVV10", "program": "our DFT code"}, "notes": ["A learned potential took the relaxation's first steps, and DFT finished it. No distortion of lower symmetry was looked for, except any that an order of spins or orbitals brings, so the crystal may be unstable against one.", "The values with spin–orbit coupling rest on a further run, with no atom moved. All the others leave it out. In our tests on six compounds, our DFT code and VASP differed by 0.01 eV per atom on average in the coupling's effect on the formation energy.", "The hull is built from a list of measured and predicted phases of these elements, in the same method. Most of those were relaxed by a learned potential and then loosely by DFT, which in a few left the potential's cell as it was.", "A label such as I1 counts that element's sites, in the structure's order.", "The formation energy is relative to bcc K, bcc Li and solid I₂.", "Our list of phases has no other structure of this formula, so none was compared.", "The gap of a halide in r²SCAN+rVV10 is typically 25 to 35% too narrow, by our tests.", "With spin–orbit coupling a gap in r²SCAN+rVV10 is usually too narrow, so it needn't be nearer the real one than the gap without."], "structure": {"cell": {"a": 4.347, "c": 10.796}, "sites": [["K", "1a", 0, 0, 0], ["Li", "2g", 0, 0.5, 0.3473], ["I", "1d", 0, 0, 0.5], ["I", "2f", 0.5, 0.5, 0.1891]], "relaxed_in": "r²SCAN+rVV10", "before_relaxation": {"source": "a calculated one, made by putting other elements into a structure from the Materials Project or the Crystallography Open Database and relaxing it with the learned potential PET-OMat", "space_group": "P-4m2", "cell": {"a": 4.447, "c": 10.935}, "sites": [["K", "1a", 0, 0, 0], ["Li", "2g", 0, 0.5, 0.3486], ["I", "1d", 0, 0, 0.5], ["I", "2f", 0.5, 0.5, 0.1914]]}}, "values": {"formation_energy_eV_per_atom": -1.456, "energy_above_hull_meV_per_atom": 20, "cohesive_energy_eV_per_atom": 2.88, "band_gap_eV": 4.44, "gap_is_direct": false, "least_direct_gap_eV": 4.57, "density_g_per_cm3": 3.53, "volume_Å3_per_atom": 34.0, "magnetic_order": "none", "formation_energy_with_spin_orbit_eV_per_atom": -1.441, "band_gap_with_spin_orbit_eV": 4.26, "least_direct_gap_with_spin_orbit_eV": 4.31, "dimensions_of_bonding": 3, "is_polar": false, "nearest_neighbours_Å": {"Li–I": 2.73, "K–I": 3.69}, "neighbours": {"K": "8 I at 3.69 Å [KI₈ cube]", "Li": "4 I (2 at 2.73 and 2 at 2.76 Å) [LiI₄ tetrahedron, angles 104 to 112°]", "I1": "4 Li at 2.73 Å", "I2": "2 Li at 2.76 Å (104° apart) and 4 K at 3.69 Å"}, "lowest_mixture_of_other_formulas": [{"formula": "LiI", "space_group": "Fm-3m", "share_of_atoms": 0.5, "formation_energy_eV_per_atom": -1.365, "structure_is_from": "the Materials Project"}, {"formula": "K2LiI3", "space_group": "Pnma", "share_of_atoms": 0.5, "formation_energy_eV_per_atom": -1.585, "structure_is_from": "Alexandria"}], "energy_above_that_mixture_meV_per_atom": 20}, "notes_on_the_results": {"notes": ["Through its 4 I, Li shares corners with 8 Li (Li–I–Li 104 to 111°). That count leaves out K.", "The relaxed crystal is itself among the listed phases, one built by analogy.", "No moments survive from a start with parallel spins.", "The band gap is indirect, from X to Γ. The least direct gap lies at Γ."], "on_the_method": {"known_error": "On compounds with a large volume per atom in our tests, it missed measured formation enthalpies by 0.06 eV per atom and volumes by 1.7% on average. Its competing phases and elements may have used any of our builds. Put on one zero, their energies agreed within 0.13 meV per atom in nine of ten, but about one magnetic run in fifty ended in another state."}}, "run_times": {"relaxation_and_ground_state": ["The learned potential PET-MAD, first guess at the structure, which DFT may not use (6 atoms): 10 s on 4 vCPUs (AMD EPYC).", "Our DFT code, r²SCAN+rVV10 single point, 3 runs (6 atoms): from 4 s (32 k-points) to 12 s (64 k-points, spin-polarised) on 4 vCPUs (Intel Xeon), summing to 23 s.", "Our DFT code, r²SCAN+rVV10 relaxation (6 atoms, 64 k-points, 5 steps): 16 s on 4 vCPUs (Intel Xeon).", "Our DFT code, r²SCAN+rVV10 single point with band energies, 2 runs (6 atoms, 64 k-points): 6 s (bands at 11 k-points) and 8 s (bands at 41 k-points) on 4 vCPUs (Intel Xeon).", "Our DFT code, r²SCAN+rVV10+SOC single point with band energies (6 atoms, 32 k-points, bands at 9 k-points): 10 s on 4 vCPUs (Intel Xeon).", "Our DFT code, r²SCAN+rVV10+SOC single point with band energies (6 atoms, 32 k-points, with a search for the band edges over many further k-points): 9 s on 16 vCPUs (Intel Xeon).", "Together these used 7.3 vCPU-minutes."]}}